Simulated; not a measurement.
{"formula": "Rb3AuSe2", "space_group": "R-3c", "property": "Mössbauer parameters", "of": {"nucleus": "197Au"}, "method": {"name": "r²SCAN+rVV10", "program": "dft", "known_error": "Those of linear gold(I) were 11 to 38% too small, and those of square-planar gold(III) up to 1.9 mm/s off, most of all where the measured one is near zero."}, "notes": ["Spin–orbit coupling is left out, which can move the gradients at and beside Au. In our tests it moved some heavy elements' by next to nothing, and Bi's in Bi₂Se₃ by over half.", "The line was fitted to shifts from −1.47 to +2.45 mm/s, so one outside that range may be further off.", "The remaining notes are on the crystal's structure and ground state.", "The gap in r²SCAN+rVV10 is typically 20 to 30% too narrow, by our tests.", "With spin–orbit coupling a gap in r²SCAN+rVV10 is usually too narrow, so it needn't be nearer the real one than the gap without."], "values": {"sites": {"Au": {"isomer_shift_mm_per_s": null, "quadrupole_splitting_mm_per_s": -5.72, "Vzz_1e21_V_per_m2": -53.9, "asymmetry": 0, "Vzz_axis": "along c (towards a neighbouring Se)"}}}, "structure": {"cell": {"a": 9.268, "c": 18.462}, "sites": [["Rb", "18e", 0.2901, 0, 0.25], ["Au", "6b", 0, 0, 0], ["Se", "12c", 0, 0, 0.1317]], "relaxed_in": "r²SCAN+rVV10", "starting_structure": "a calculated one, made by putting other elements into a structure from the Materials Project or the Crystallography Open Database and relaxing it with the learned potential PET-OMat"}, "ground_state": {"method": "r²SCAN+rVV10", "program": "dft", "energy_above_hull_meV_per_atom": 0, "magnetic_order": "none"}, "notes_on_the_results": {"notes": ["The parameters are for atoms at rest. Velocities are for the γ ray of 77.3 keV. The splitting has the sign of eQVzz, for the ground level's tabulated quadrupole moment Q of +547 mb (Stone, IAEA, INDC(NDS)-0833, 2021).", "At Au the isomer shift comes out as +3.61 mm/s.", "By Löwdin's projections in the DFT code, Au's d orbitals hold 9.73 electrons, and dxy + dx²−y² − (dxz + dyz)/2 − dz² is +0.24, with z along the axis of Vzz. These counts move charge from anions to cations, so they compare only between sites with like neighbours, and to about 0.03 electron. A positive imbalance makes Vzz more positive, but uneven p orbitals, which aren't counted, often outweigh it.", "The isomer shift is against a source in Pt, from the density at the nucleus by a straight line that is fitted to the measured shifts of 12 sites. It misses those by nearly a fifth of their range, so the shift isn't given as a value."]}, "run_times": {"this_property": ["r²SCAN+rVV10 single point with electric field gradients (12 atoms, 80 k-points): 14 s on 4 vCPUs (Intel Xeon).", "r²SCAN+rVV10 single point (12 atoms, 80 k-points): 20 s on 4 vCPUs (AMD EPYC).", "Together these used 2.3 vCPU-minutes."]}}